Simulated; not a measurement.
{"formula": "RuAl", "space_group": "Pm-3m", "property": "the elastic constants, and the bulk, shear and Young's moduli", "method": {"name": "small strains, starting from the crystal as relaxed in BEEF-vdW", "program": "VASP 6.6.1", "run_in": "BEEF-vdW", "as_run": ["VASP strained the relaxed crystal, in BEEF-vdW."], "in_general": "The cell is strained slightly along each independent direction, its atoms are relaxed, and the elastic constants are read from the stresses, in the ground state's own method and magnetic order. The moduli are Hill's means for a dense polycrystal at 0 K. They say how a perfect crystal gives at first, and nothing of when it yields or breaks. Our DFT code, VASP or ABINIT gives the forces and stresses, and our own scripts fit the constants to them. Outside our DFT code they also relax the atoms, and they correct VASP's stress for its cutoff."}, "notes": ["VASP strained the relaxed crystal, in BEEF-vdW."], "structure": {"cell": {"a": 3.01}, "sites": [["Ru", "1a", 0, 0, 0], ["Al", "1b", 0.5, 0.5, 0.5]], "relaxed_in": "BEEF-vdW", "starting_structure": "a measured one from the Crystallography Open Database"}, "values": {"bulk_modulus_in_GPa": 200, "shear_modulus_in_GPa": 105, "Young's_modulus_in_GPa": 268}, "notes_on_the_results": {"notes": ["Elastic constants in GPa (atoms relaxed under strains of about 2%): C₁₁ = 311, C₁₂ = 144, C₄₄ = 122.", "A polycrystal, by Hill's mean: bulk modulus 200 GPa, shear modulus 105 GPa, Young's modulus 268 GPa, Poisson's ratio 0.28."]}, "run_times": {"this_calculation": ["The learned potential PET-OMat, finite-difference Hessian to precondition DFT's relaxation, 2 runs (2 atoms): 1 s each on 4 vCPUs (Intel Xeon).", "VASP, BEEF-vdW relaxation in a fixed cell for the elastic constants, 2 runs (2 atoms, 27×27×27 k-mesh, 1 step): 2.8 to 4.0 min each on 16 vCPUs.", "Together these used 1.8 vCPU-hours."]}}